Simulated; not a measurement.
{"formula": "CsCaICl2", "space_group": "P4/mmm", "property": "band gap", "method": {"name": "HSE06, without phonons or spin–orbit coupling, but for the values that name the coupling", "program": "dft"}, "notes": ["The change that spin–orbit coupling makes to the gap is from HSE06 made self-consistent with it."], "values": {"band_gap_eV": 5.86, "gap_type": "indirect", "valence_top_at": "A", "conduction_bottom_at": "Γ", "least_direct_gap_eV": 6.02, "least_direct_gap_at": "Γ", "band_gap_with_spin_orbit_eV": 5.62, "least_direct_gap_with_spin_orbit_eV": 5.69}, "structure": {"cell": {"a": 5.407, "c": 6.138}, "sites": [["Cs", "1a", 0, 0, 0], ["Ca", "1d", 0.5, 0.5, 0.5], ["I", "1c", 0.5, 0.5, 0], ["Cl", "2e", 0, 0.5, 0.5]], "relaxed_in": "r²SCAN+rVV10", "starting_structure": "a calculated one from the Alexandria database"}, "ground_state": {"method": "r²SCAN+rVV10", "program": "dft", "energy_above_hull_meV_per_atom": 43, "band_gap_eV": 5.14, "band_gap_with_spin_orbit_eV": 4.92, "magnetic_order": "none"}, "notes_on_the_results": {"on_the_method": {"known_error": "In our tests on ten ionic halides to which it gave 4 to 6 eV, HSE06 was 1.1 to 2.6 eV narrower than the measured band gap."}}, "run_times": {"this_property": ["HSE06 single point (5 atoms, 32 k-points): 3 s on 16 vCPUs (AMD EPYC).", "HSE06 single point with band energies (5 atoms, 3×3×3 k-mesh, bands at 1 k-point): 6 s on 16 vCPUs (Intel Xeon).", "HSE06+SOC single point with band energies (5 atoms, 3×3×3 k-mesh, bands at 1 k-point): 37 s on 16 vCPUs (Intel Xeon).", "Together these used 12 vCPU-minutes."]}}